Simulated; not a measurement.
{"material": "amorphous Sn₅₈In₂₄Ga₁₈ oxide", "nominal_atomic_percent": {"Ga": 6.45, "In": 8.6, "O": 64.16, "Sn": 20.79}, "how_its_cells_were_made": "The learned potential PET-MAD-S 1.6 cooled 6 melts of about 101 atoms (starting temperature 3400 to 4200 K) at 74 to 93 K/ps, with its pressure corrected to DFT's, to 45% of their starting temperature, and then to 300 K in a few ps. VASP, in r²SCAN+rVV10 without spin, then relaxed each glass's atoms and volume at 0 K. Springs kept the hot anions from pairing. So fast a quench leaves more disorder than a real glass has, and the composition may really crystallise or unmix.", "cell": "Number 5 of 6. One cell's values scatter about the glass's.", "atoms_in_the_cell": {"Ga": 7, "In": 9, "O": 66, "Sn": 21}, "structure": {"method": "A learned potential's quench, last relaxed in r²SCAN+rVV10 by our DFT code.", "cubic_cell_side_angstrom": 10.908, "positions_angstrom": {"Ga": [[6.58, 1.08, 8.72], [8.84, 6.72, 7.42], [1.89, 7.45, 9.35], [2.7, 5.0, 6.76], [4.11, 3.12, 0.72], [6.54, 3.28, 5.25], [1.57, 10.22, 3.67]], "In": [[4.96, 3.7, 8.44], [10.36, 9.55, 9.15], [9.47, 1.41, 6.79], [2.27, 2.09, 6.15], [9.21, 1.57, 10.6], [7.06, 8.46, 3.98], [2.05, 4.37, 9.65], [10.19, 2.69, 3.28], [4.63, 10.44, 6.05]], "O": [[6.86, 2.92, 8.36], [3.14, 9.03, 5.76], [9.65, 2.54, 8.77], [9.07, 6.05, 1.3], [10.07, 10.64, 10.86], [2.36, 2.64, 0.08], [8.4, 3.65, 2.8], [6.27, 6.23, 10.85], [4.15, 4.35, 10.3], [9.51, 1.19, 4.52], [0.54, 9.1, 4.94], [3.81, 5.89, 3.16], [8.76, 7.22, 4.24], [7.03, 5.03, 4.75], [4.21, 1.35, 5.18], [10.36, 6.68, 6.31], [4.81, 1.56, 9.25], [6.27, 2.31, 3.63], [2.98, 3.41, 7.8], [7.24, 7.39, 6.6], [5.31, 1.68, 1.21], [10.23, 4.85, 4.19], [10.52, 2.23, 1.14], [0.41, 10.65, 2.29], [8.08, 0.18, 7.93], [8.03, 3.37, 10.87], [5.52, 10.35, 7.95], [5.33, 7.64, 4.76], [3.74, 6.34, 6.16], [0.69, 5.92, 9.99], [6.67, 8.3, 9.34], [2.89, 0.38, 2.45], [1.29, 5.19, 1.68], [1.03, 8.55, 8.17], [9.84, 8.1, 10.81], [2.87, 0.21, 7.53], [2.75, 8.81, 2.99], [4.15, 7.43, 0.66], [2.25, 10.76, 10.78], [7.92, 1.03, 1.95], [2.35, 3.99, 5.2], [10.74, 7.94, 2.45], [9.05, 8.51, 7.95], [5.83, 10.61, 3.08], [5.66, 4.23, 1.57], [3.63, 3.16, 2.56], [8.6, 6.04, 9.24], [7.44, 1.83, 5.87], [1.63, 0.39, 5.17], [3.16, 6.21, 8.9], [8.79, 4.73, 7.07], [8.57, 9.8, 3.4], [3.59, 8.71, 9.25], [4.76, 10.05, 0.27], [10.84, 10.89, 7.55], [1.08, 5.08, 7.58], [6.8, 6.83, 2.59], [5.22, 4.03, 6.25], [1.29, 2.6, 3.1], [5.71, 5.77, 8.16], [7.69, 9.03, 1.05], [1.58, 6.42, 4.37], [7.28, 0.62, 10.36], [0.13, 2.7, 6.19], [6.77, 9.99, 5.54], [1.54, 8.08, 0.22]], "Sn": [[2.2, 4.48, 3.27], [3.04, 9.15, 0.99], [7.96, 7.29, 10.76], [3.78, 10.75, 9.34], [4.93, 7.12, 9.51], [5.77, 6.04, 6.11], [0.15, 6.61, 0.89], [3.33, 7.45, 4.46], [4.46, 1.41, 3.19], [7.03, 2.86, 1.62], [1.41, 1.36, 1.31], [8.35, 5.58, 3.22], [1.42, 9.87, 6.66], [6.46, 10.68, 1.06], [7.25, 9.27, 7.57], [9.68, 9.54, 1.66], [10.73, 7.35, 4.44], [10.63, 4.64, 6.21], [8.37, 4.06, 8.98], [7.64, 0.61, 4.13], [5.2, 6.11, 1.7]]}}, "density": {"method": "The volume that VASP's r²SCAN+rVV10 gave after the learned potential's quench.", "known_error": "It was 4% from the measured density (root mean square) in 45 oxide glasses and dense films.", "g_per_cm3": 6.49}, "thermal_conductivity": {"method": "Calculated by the harmonic theory of Allen and Feldman, in r²SCAN+rVV10 without spin, by our plane-wave PAW DFT code. That relaxed the cell's atoms again at its volume, to 0.003 eV/Å, and found its force constants by perturbation theory, at 500 eV and Γ. They were interpolated to 4×4×4 wavevectors, with the long-ranged forces of the Born charges. A mode's diffusivity sums its couplings to the others by the heat flux, and we gave that sum's delta function a Gaussian's standard deviation of 1 meV, which is four spacings of the lower half of the modes. The modes have Bose–Einstein statistics, and the structure is frozen at every temperature. Anharmonicity, the long free paths of sound waves, any electrons' heat and a film's interfaces are left out.", "known_error": "It usually reads low, and it failed its check on films. For about 55 bulk oxide glasses at room temperature, it gave a median 0.8 of the measured value, and 0.65 to 1.1 for eight in ten. About a quarter of those were measured as diffusivities, which we multiplied by our own heat capacities. For 19 oxide and nitride films the median was 0.8 too, but that range was 0.5 to 1.6, and it predicted the changes between one laboratory's films no better than assuming none. In–Zn and In–Ga–Zn oxides read 0.45 to 0.75, and no oxide of Hf or Zr could be checked. Other temperatures are nearly unchecked, and the cold values can be much lower still, as Si₃N₄'s was at 100 K.", "at_300_k_w_per_m_k": 0.814, "along_x_y_and_z_at_300_k_w_per_m_k": [0.773, 0.886, 0.782], "by_temperature_w_per_m_k": {"100 K": 0.437, "150 K": 0.587, "200 K": 0.691, "250 K": 0.763, "300 K": 0.814, "400 K": 0.876, "500 K": 0.91, "600 K": 0.93}}, "dielectric_response": {"method": "Perturbation theory in r²SCAN+rVV10 by our DFT code, on a shifted 2×2×2 mesh, with the ions' part from the harmonic modes at Γ. One soft mode can dominate that part in a cell.", "known_error": "These weren't themselves checked against measurements. In 356 oxide cells both constants were a median 2% above those of a method in VASP, whose static constant erred by about 25% against measured oxides. That one was 1.6 to 1.8 times too high for five of nine films with much La or Zr, and only 0.4 to 0.6 of the four highest measured constants, those of Nb₂O₅, SrTa₂O₆, LaLuO₃ and a bismuth borate.", "electronic_dielectric_constant": 4.27, "static_dielectric_constant": 13.7, "mean_born_charges_e": {"Ga": 3.0, "In": 3.37, "O": -2.08, "Sn": 4.1}}, "run_times": ["r²SCAN+rVV10 relaxation, perturbation theory with a field and Allen–Feldman sums in our DFT code (103 atoms): 637 s on 16 vCPUs (AMD EPYC)."]}